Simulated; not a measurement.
{"conductor": "Al3Zr (D023)", "space_group": "I4/mmm (139)", "shape": "a free-standing wire along [110]", "atoms_in_the_bare_cut's_repeat": "Al12Zr4", "nominal_diameter_nm_at_r²SCAN's_lattice": 0.79, "series": ["The wires of Al3Zr (D023) along [110]", "Conductors' bare wires of about 0.8 nm in diameter"], "about": "The ballistic conductance counts the channels that are open along the current, with the atoms at rest. It's the most that this perfect periodic structure could pass, with ideal contacts, and isn't a resistivity: a real line conducts far less once it's longer than a mean free path, and roughness can scatter its surface's states most.", "method": "Plane-wave PAW DFT in VASP, in r²SCAN, PBEsol, RPBE and PBEsol+SOC, at 450 eV, with the datasets Al and Zr_sv, about 11 Å of vacuum and no dipole correction. The structure is r²SCAN's, and in PBEsol and RPBE it's scaled evenly to that method's own bulk volume, without being relaxed again. PBEsol+SOC adds spin–orbit coupling to PBEsol's converged potential, without further self-consistency. The self-consistent run, which gives the work function, has a Gaussian smearing of 0.06 eV, and k-points that span 60 Å or more. In its fixed potential we took the bands and their slopes at 36 k-points in r²SCAN, on a mesh that is 3 times as fine near the Fermi level. Our own script then continued each level linearly across its cell of that mesh, found the chemical potential at 300 K, and averaged the number of open channels over the electrons' energies. The bulk's values are calculated likewise, along the same direction. The nominal diameter and cross-section are those of a cylinder that holds the conductor's atoms at the bulk's mean volume for an atom. The excess energy is at 0 K, over as much of the bulk crystal as its atoms make. 1 fΩ m² is 10⁻¹⁵ Ω m², and one quantum is 77.5 µS.", "structure_found_by": "Of the round cuts of about this diameter through the crystal, we took the one that breaks the fewest bonds for its girth and keeps near the formula, by a count of bonds and not by DFT. It keeps r²SCAN's bulk lattice along its axis, in the shortest repeat. PBEsol relaxed all its atoms, both as cut and from a shaken start with no symmetry. The shaken one ended no lower, to within 6 meV, so r²SCAN then relaxed the other. Longer repeats and other packings weren't searched, so it needn't be the lowest form, and a real wire might reconstruct or break up. r²SCAN's relaxation has 0.1 eV of smearing, and k-points that span 80 Å or more. With those it also tried a start with parallel moments and one with mixed signs. No moment of 0.1 μB stayed that lowers the cell by 3 meV. r²SCAN's final run at that structure had no spin and a conductance along [110] of 0.383 per fΩ m². Another start ended 5 meV lower, with a largest moment of 0.08 μB and a conductance along [110] of 0.4 per fΩ m². On k-points that span 150 Å, a new start gained 5.4 meV at best. We then relaxed it once more, from that other start, with those k-points and the final run's smearing, and with each stage taking the last one's density. It then lay 6 meV below the first of those two states. The results are all at this last structure, where the other methods have no spin, unless a start from r²SCAN's moments, scaled up, ended over 3 meV lower, and a gain of under 30 meV held on denser k-points (PBEsol+SOC had no such start). Another magnetic order may be lower still.", "tests": "Our sums gave free electrons' exact conductance within 1% in one, two and three dimensions, but they can miscount at a node or a small gap, usually upwards, unless the mesh there is very fine. Several metals' bulk conductances are within about 1% of those that a second code, our DFT code, gave by another method, and CoSi's and CuAl2's within 3%. A finer mesh moved most tested bulks' by at most about 1%. In six wires, of Cu, Ru, Mo, NiAl, CoSi and NbAs, a cutoff of 600 eV, 5 Å more vacuum or denser k-points in the self-consistent run moved r²SCAN's conductance by at most 1.3%, its excess energy by 0.2% and its work function by 0.09 eV (2%). Two other settings matter more. ", "lab_check": "The conductance hasn't been checked against measurements. The work functions missed our check, on 24 clean faces of ten elements, in films of 1.5 nm or more, against Derry, Kern and Worth's recommended values (as arXiv:1902.07811 quotes them). On average r²SCAN's were 0.28 eV (5.9%) off, PBEsol's 0.20 eV (4.2%) and RPBE's 0.41 eV (8.7%), mostly too low, where our mark was 5%. Their changes between faces were 38 to 43% off, against a mark of 35%, though about 89% had the right sign.", "doubts": ["Some of these results are doubtful; see the notes after them."], "results": {"r²SCAN": {"ballistic_conductance_along": {"[110]": {"in_quanta_of_2e2_over_h": 2.49, "per_area_of_the_cross_section_per_fOhm_m2": 0.397, "the_bulk's_per_fOhm_m2": 0.43, "over_the_bulk's": 0.923, "quanta_with_the_chemical_potential_shifted_by_eV": {"-0.2": 3.71, "-0.1": 2.72, "+0.1": 3.58, "+0.2": 4.01}, "percent_in_the_up_spin": 57, "conductivity_over_the_bulk's_if_all_states_had_one_lifetime": 0.423}}, "density_of_states_at_the_chemical_potential_per_eV_and_atom_of_the_conductor": 0.443, "the_bulk's_density_of_states": 0.238, "work_function_eV": 3.97, "excess_energy_eV_per_atom": 0.938, "excess_energy_per_nominal_surface_J_m2": 1.72, "moments_in_the_atoms'_spheres_muB": {"least": 0.0, "most": 0.08, "sum": 0.32}}, "PBEsol": {"lengths_scaled_by": 0.9977, "ballistic_conductance_along": {"[110]": {"in_quanta_of_2e2_over_h": 2.6, "per_area_of_the_cross_section_per_fOhm_m2": 0.416, "the_bulk's_per_fOhm_m2": 0.435, "over_the_bulk's": 0.957, "quanta_with_the_chemical_potential_shifted_by_eV": {"-0.2": 4.25, "-0.1": 3.12, "+0.1": 4.14, "+0.2": 4.84}, "conductivity_over_the_bulk's_if_all_states_had_one_lifetime": 0.383}}, "density_of_states_at_the_chemical_potential_per_eV_and_atom_of_the_conductor": 0.659, "the_bulk's_density_of_states": 0.256, "work_function_eV": 3.98, "excess_energy_eV_per_atom": 0.973, "excess_energy_per_nominal_surface_J_m2": 1.79}, "RPBE": {"lengths_scaled_by": 1.0113, "ballistic_conductance_along": {"[110]": {"in_quanta_of_2e2_over_h": 2.66, "per_area_of_the_cross_section_per_fOhm_m2": 0.414, "the_bulk's_per_fOhm_m2": 0.422, "over_the_bulk's": 0.981, "quanta_with_the_chemical_potential_shifted_by_eV": {"-0.2": 4.17, "-0.1": 3.24, "+0.1": 4.17, "+0.2": 4.27}, "conductivity_over_the_bulk's_if_all_states_had_one_lifetime": 0.399}}, "density_of_states_at_the_chemical_potential_per_eV_and_atom_of_the_conductor": 0.729, "the_bulk's_density_of_states": 0.261, "work_function_eV": 3.85, "excess_energy_eV_per_atom": 0.823, "excess_energy_per_nominal_surface_J_m2": 1.47}, "PBEsol+SOC": {"lengths_scaled_by": 0.9977, "ballistic_conductance_along": {"[110]": {"in_quanta_of_2e2_over_h": 2.5, "per_area_of_the_cross_section_per_fOhm_m2": 0.399, "the_bulk's_per_fOhm_m2": 0.434, "over_the_bulk's": 0.92, "quanta_with_the_chemical_potential_shifted_by_eV": {"-0.2": 4.16, "-0.1": 2.94, "+0.1": 3.85, "+0.2": 4.26}, "conductivity_over_the_bulk's_if_all_states_had_one_lifetime": 0.353}}, "density_of_states_at_the_chemical_potential_per_eV_and_atom_of_the_conductor": 0.665, "the_bulk's_density_of_states": 0.256}}, "agreement_on_the_conductance_per_area": {"[110]": {"range_across_methods_as_percent_of_their_mean": 5, "it_is": "within 3% of the bulk's in at least one method"}}, "inside_the_wire": {"about": "In r²SCAN. The shares of the conductance along [110] weigh each state by its projections on the atoms' spheres, which favour d orbitals.", "a_bond_joins_atoms_of_the_ideal_cut_within_A": 3.4, "percent_of_the_bulk's_bonds_lost": 33, "mean_change_in_a_bond's_length_percent": -1.7, "widest_distance_across_between_nuclei_A": 6.1, "percent_of_atoms_that_lost_a_bond": 88, "percent_of_the_conductance_on_those": 97}, "structure_in_r²SCAN": {"repeat_A": [[5.654, 0.0, 0.0]], "currents'_directions": {"[110]": [1.0, 0.0, 0.0]}, "atoms_A": [["Al", 1.414, 4.625, 7.526], ["Al", 4.241, 4.625, 7.526], ["Zr", 0.0, 3.299, 9.482], ["Al", 2.827, 2.993, 9.504], ["Al", 1.358, 1.814, 7.501], ["Al", 4.296, 1.814, 7.501], ["Zr", 2.827, 5.951, 9.483], ["Al", 0.0, 6.257, 9.504], ["Zr", 0.0, 3.474, 5.47], ["Al", 2.827, 2.933, 5.613], ["Zr", 2.827, 5.776, 5.47], ["Al", 0.0, 6.317, 5.613], ["Al", 1.469, 7.436, 7.501], ["Al", 4.185, 7.436, 7.501], ["Al", 4.241, 4.625, 11.489], ["Al", 1.414, 4.625, 11.489]]}, "notes_on_the_results": {"doubts": ["It has moments in r²SCAN, unlike the bulk in these runs. r²SCAN tends to overestimate a metal's moments, so they may be too large or spurious.", "Only r²SCAN's values are of a state with spin, as the other methods' final runs have none, which is part of their spread.", "In r²SCAN two starts ended in different states of the spins, and this is the lowest that we found.", "In PBEsol, RPBE and PBEsol+SOC the conductance changes by over half within 0.1 eV of the chemical potential, so a small error in the levels would move it much."]}, "run_times": ["r²SCAN relaxation of a bulk crystal, in VASP, 2 runs (8 atoms): 1,002 to 1,015 s each on 16 vCPUs (Intel Xeon).", "r²SCAN bands of a bulk crystal, in VASP (8 atoms): 2,958 s on 32 vCPUs (AMD EPYC).", "PBEsol relaxation of a bulk crystal, in VASP, 2 runs (8 atoms): 116 to 493 s each on 16 vCPUs (AMD EPYC).", "PBEsol bands of a bulk crystal, in VASP (8 atoms): 1,042 s on 32 vCPUs (Intel Xeon).", "RPBE relaxation of a bulk crystal, in VASP, 2 runs (8 atoms): 124 to 1,514 s each on 16 vCPUs (AMD EPYC, Intel Xeon).", "RPBE bands of a bulk crystal, in VASP (8 atoms): 1,830 s on 32 vCPUs (AMD EPYC).", "PBEsol bands with spin–orbit coupling of a bulk crystal, in VASP (8 atoms): 4,928 s on 32 vCPUs (Intel Xeon).", "PBEsol relaxation of a wire, in VASP, 2 runs (16 atoms): 96 to 126 s each on 32 vCPUs (AMD EPYC, Intel Xeon).", "r²SCAN relaxation of a wire, in VASP (16 atoms): 214 s on 32 vCPUs (AMD EPYC).", "r²SCAN single point of a wire, in VASP, 8 runs (16 atoms): 114 to 1,160 s each on 32 vCPUs (AMD EPYC, Intel Xeon).", "r²SCAN bands of a wire, in VASP, 2 runs (16 atoms): 661 to 1,825 s each on 32 vCPUs (AMD EPYC).", "r²SCAN single point of a bulk crystal, in VASP (8 atoms): 1,781 s on 16 vCPUs (AMD EPYC).", "PBEsol bands of a wire, in VASP, 2 runs (16 atoms): 246 to 321 s each on 32 vCPUs (AMD EPYC).", "PBEsol single point of a bulk crystal, in VASP (8 atoms): 991 s on 16 vCPUs (AMD EPYC).", "RPBE bands of a wire, in VASP, 2 runs (16 atoms): 328 to 368 s each on 32 vCPUs (AMD EPYC).", "RPBE single point of a bulk crystal, in VASP (8 atoms): 856 s on 16 vCPUs (AMD EPYC).", "PBEsol bands with spin–orbit coupling of a wire, in VASP, 2 runs (16 atoms): 821 to 1,023 s each on 32 vCPUs (AMD EPYC, Intel Xeon).", "r²SCAN relaxation and then bands of a wire, in VASP (16 atoms): 2,319 s on 32 vCPUs (AMD EPYC).", "PBEsol single point of a wire, in VASP (16 atoms): 157 s on 32 vCPUs (AMD EPYC).", "RPBE single point of a wire, in VASP (16 atoms): 342 s on 32 vCPUs (Intel Xeon)."]}